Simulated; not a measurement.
{"formula": "Rb2Hg2PtBr8", "space_group": "C2/m", "property": "relaxed structure and formation energy", "method": {"name": "r²SCAN+rVV10", "program": "our DFT code"}, "notes": ["A learned potential took the relaxation's first steps, and DFT finished it. No distortion of lower symmetry was looked for, except any that an order of spins or orbitals brings, so the crystal may be unstable against one.", "The values with spin–orbit coupling rest on a further run, with no atom moved. All the others leave it out. In our tests on six compounds, our DFT code and VASP differed by 0.01 eV per atom on average in the coupling's effect on the formation energy.", "The hull is built from a list of measured and predicted phases of these elements, in the same method. Most of those were relaxed by a learned potential and then loosely by DFT, which in a few left the potential's cell as it was.", "In our tests the cohesive energies of 22 transition metals missed by 0.4 eV per atom on average, and a compound carries its elements' errors in proportion.", "A label such as Br1 counts that element's sites, in the structure's order.", "The formation energy is relative to bcc Rb, solid Hg, fcc Pt and solid Br₂.", "Our list of phases has no other structure of this formula, so none was compared.", "In our tests on compounds of Rh, Ir, Pd, Pt or Au with oxygen or a halogen, the gap in r²SCAN+rVV10 was typically 30 to 50% narrower than HSE06's, which may itself be too wide.", "With spin–orbit coupling a gap in r²SCAN+rVV10 is usually too narrow, so it needn't be nearer the real one than the gap without."], "values": {"formation_energy_eV_per_atom": -0.964, "energy_above_hull_meV_per_atom": 17, "cohesive_energy_eV_per_atom": 2.59, "band_gap_eV": 1.91, "gap_is_direct": false, "least_direct_gap_eV": 1.97, "density_g_per_cm3": 5.76, "volume_Å3_per_atom": 31.2, "magnetic_order": "none", "formation_energy_with_spin_orbit_eV_per_atom": -0.954, "band_gap_with_spin_orbit_eV": 1.61, "least_direct_gap_with_spin_orbit_eV": 1.68, "dimensions_of_bonding": 3, "is_polar": false, "nearest_neighbours_Å": {"Pt–Br": 2.44, "Hg–Br": 2.48, "Rb–Br": 3.47}, "neighbours": {"Rb": "10 Br at 3.47 to 3.78 Å", "Hg": "5 Br (2 at 2.48, 1 at 3.19 and 2 at 3.20 Å, the nearest two 178° apart) [2 more Br at 3.65 Å]", "Pt": "4 Br at 2.44 Å [PtBr₄ square]", "Br1": "2 Hg at 2.48 and 3.19 Å (96° apart) and 2 Rb at 3.78 Å", "Br2": "1 Hg at 2.48 Å and 2 Rb at 3.60 and 3.69 Å", "Br3": "1 Pt at 2.44 Å, 1 Hg at 3.20 Å and 3 Rb (1 at 3.47, 1 at 3.48 and 1 at 3.54 Å)"}, "shortest_distances_of_other_pairs_Å": {"Hg–Pt": 3.87}, "lowest_mixture_of_other_formulas": [{"formula": "RbHgBr3", "space_group": "Pnma", "share_of_atoms": 0.385, "formation_energy_eV_per_atom": -1.157, "structure_is_by_analogy": true}, {"formula": "Rb2PtBr6", "space_group": "Fm-3m", "share_of_atoms": 0.346, "formation_energy_eV_per_atom": -1.187, "structure_is_by_analogy": true}, {"formula": "HgBr2", "space_group": "Cmc2_1", "share_of_atoms": 0.231, "formation_energy_eV_per_atom": -0.542, "structure_is_from": "the Materials Project"}, {"formula": "Pt", "share_of_atoms": 0.038}], "energy_above_that_mixture_meV_per_atom": 17}, "structure": {"cell": {"a": 11.903, "b": 7.058, "c": 10.203, "beta": 108.83}, "sites": [["Rb", "4i", 0.3966, 0, 0.1711], ["Hg", "4i", 0.1316, 0, 0.4002], ["Pt", "2a", 0, 0, 0], ["Br", "4i", 0.0888, 0, 0.6927], ["Br", "4i", 0.3512, 0, 0.5029], ["Br", "8j", 0.1344, 0.242, 0.1365]], "relaxed_in": "r²SCAN+rVV10", "before_relaxation": {"source": "a calculated one, made by putting other elements into a structure from the Materials Project or the Crystallography Open Database and relaxing it with the learned potential PET-OMat", "space_group": "C2/m", "cell": {"a": 12.309, "b": 7.494, "c": 11.021, "beta": 108.91}, "sites": [["Rb", "4i", 0.3901, 0, 0.1605], ["Hg", "4i", 0.1292, 0, 0.3857], ["Pt", "2a", 0, 0, 0], ["Br", "4i", 0.0843, 0, 0.6869], ["Br", "4i", 0.3416, 0, 0.4861], ["Br", "8j", 0.1256, 0.2313, 0.1325]]}}, "notes_on_the_results": {"notes": ["Through its 5 Br, Hg shares edges with 1 Hg and 1 Pt. Through its 4 Br, Pt shares edges with 2 Hg. That count leaves out Rb.", "No moments survive from a start with parallel spins.", "The band gap is indirect, from the zone-boundary point k = (0.5, 0.5, 0) to Γ. The least direct gap lies at Γ. Here k is in the reciprocal axes of the conventional cell."], "on_the_method": {"known_error": "On compounds with a large volume per atom in our tests, it missed measured formation enthalpies by 0.06 eV per atom and volumes by 1.7% on average. Its competing phases and elements may have used any of our builds. Put on one zero, their energies agreed within 0.13 meV per atom in nine of ten, but about one magnetic run in fifty ended in another state."}}, "run_times": {"relaxation_and_ground_state": ["Our DFT code, r²SCAN+rVV10 single point, 2 runs (13 atoms): 15 s (18 k-points) and 29 s (24 k-points, spin-polarised) on 4 vCPUs (Intel Xeon).", "Our DFT code, r²SCAN+rVV10 single point (13 atoms, 96 k-points): 20 s on 16 vCPUs (Intel Xeon).", "Our DFT code, r²SCAN+rVV10 relaxation (13 atoms, 24 k-points, 7 steps): 26 s on 16 vCPUs (Intel Xeon).", "Our DFT code, r²SCAN+rVV10 single point with band energies, 2 runs (13 atoms, 24 k-points): 12 s (bands at 62 k-points) and 19 s (bands at 47 k-points) on 16 vCPUs (Intel Xeon).", "Our DFT code, r²SCAN+rVV10+SOC single point with band energies, 2 runs (13 atoms, 18 k-points): 10 s (with a search for the band edges over many further k-points) and 15 s (bands at 9 k-points) on 16 vCPUs.", "Together these used 30 vCPU-minutes."]}}